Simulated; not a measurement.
{"formula": "Sr2MgAg4Ge3", "space_group": "P-4m2", "property": "plasma frequency and Fermi velocity", "method": {"name": "r²SCAN", "program": "The DFT code and BoltzTraP2 26.3.1", "known_error": "In our tests on 28 metals, its plasma frequencies missed the measured ones by 13% in the median and were mostly too high, most of all in the magnets Fe and FeSn, at 1.7 and 2.6 times the measured."}, "notes": ["BoltzTraP2 interpolated the bands from 243 irreducible k-points. The sums over the Fermi surface are at 300 K, without spin–orbit coupling. The plasma frequency is Drude's, unscreened. All electrons are taken to have one mean free path λ, which isn't calculated. Correlations that make electrons heavier are left out."], "structure": {"cell": {"a": 4.441, "c": 11.217}, "sites": [["Sr", "2g", 0, 0.5, 0.2632], ["Mg", "1a", 0, 0, 0], ["Ag", "1c", 0.5, 0.5, 0.5], ["Ag", "1d", 0, 0, 0.5], ["Ag", "2g", 0, 0.5, 0.8619], ["Ge", "1b", 0.5, 0.5, 0], ["Ge", "2g", 0, 0.5, 0.6325]], "relaxed_in": "r²SCAN", "starting_structure": "a calculated one from the Alexandria database"}, "values": {"plasma_frequency_eV": 4.28, "rms_fermi_velocity_1e5_m_per_s": 5.96, "resistivity_times_mean_free_path_1e-16_ohm_m2": 17.4, "lowest_plasma_frequency_eV": 3.79, "highest_plasma_frequency_eV": 4.5, "resistivity_times_mean_free_path_along_best_axis_1e-16_ohm_m2": 15.7, "resistivity_times_mean_free_path_along_worst_axis_1e-16_ohm_m2": 22.3}, "ground_state": {"method": "r²SCAN", "program": "dft", "energy_above_hull_meV_per_atom": 104, "magnetic_order": "none"}, "notes_on_the_results": {"notes": ["The plasma frequency is 4.50 eV in the ab plane and 3.79 along c, with a root mean square of 4.28. On their own k-mesh, these sums have 0.44 states per eV and atom at the Fermi level.", "The resistivity times λ is 15.7 × 10⁻¹⁶ Ω m² in the ab plane and 22.3 along c, with a harmonic mean of 17.4."]}, "run_times": {"this_property": ["r²SCAN single point with band energies (10 atoms, 196 k-points, bands at 50 k-points): 33 s on 4 vCPUs (AMD EPYC).", "r²SCAN single point with band energies, 4 runs (10 atoms, 196 k-points): from 9 s (bands at 105 k-points) to 37 s (bands at 320 k-points) on 16 vCPUs (AMD EPYC), summing to 79 s.", "BoltzTraP2, band interpolation and Boltzmann transport, 3 runs (10 atoms, 7 bands): from 5 s (50 irreducible k-points) to 7 s (105 irreducible k-points) on 4 vCPUs (AMD EPYC), summing to 18 s.", "Together these used 24 vCPU-minutes."]}}